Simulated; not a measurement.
{"formula": "La4Au3Ga", "space_group": "Pmm2", "property": "plasma frequency and Fermi velocity", "method": {"name": "r²SCAN", "program": "The DFT code and BoltzTraP2 26.3.1", "known_error": "In our tests on 28 metals, its plasma frequencies missed the measured ones by 13% in the median and were mostly too high, most of all in the magnets Fe and FeSn, at 1.7 and 2.6 times the measured."}, "notes": ["BoltzTraP2 interpolated the bands from 424 irreducible k-points. The sums over the Fermi surface are at 300 K, without spin–orbit coupling. The plasma frequency is Drude's, unscreened. All electrons are taken to have one mean free path λ, which isn't calculated. Correlations that make electrons heavier are left out."], "structure": {"cell": {"a": 4.097, "b": 4.716, "c": 11.55}, "sites": [["La", "1a", 0, 0, 0], ["La", "1b", 0, 0.5, 0.2723], ["La", "1c", 0.5, 0, 0.5024], ["La", "1d", 0.5, 0.5, 0.7741], ["Au", "1a", 0, 0, 0.7223], ["Au", "1b", 0, 0.5, 0.5507], ["Au", "1c", 0.5, 0, 0.2194], ["Ga", "1d", 0.5, 0.5, 0.0565]], "relaxed_in": "r²SCAN", "starting_structure": "a calculated one from the Alexandria database"}, "values": {"plasma_frequency_eV": 3.14, "rms_fermi_velocity_1e5_m_per_s": 3.53, "resistivity_times_mean_free_path_1e-16_ohm_m2": 19.5, "lowest_plasma_frequency_eV": 2.14, "highest_plasma_frequency_eV": 3.91, "resistivity_times_mean_free_path_along_best_axis_1e-16_ohm_m2": 12.7, "resistivity_times_mean_free_path_along_worst_axis_1e-16_ohm_m2": 41.3}, "ground_state": {"method": "r²SCAN", "program": "dft", "energy_above_hull_meV_per_atom": 35, "magnetic_order": "none"}, "notes_on_the_results": {"notes": ["The plasma frequency is 3.91 eV along a, 3.11 along b and 2.14 along c, with a root mean square of 3.14. On their own k-mesh, these sums have 0.84 states per eV and atom at the Fermi level.", "The resistivity times λ is 12.7 × 10⁻¹⁶ Ω m² along a, 19.5 along b and 41.3 along c, with a harmonic mean of 19.5."]}, "run_times": {"this_property": ["r²SCAN single point with band energies (8 atoms, 210 k-points, bands at 72 k-points): 47 s on 4 vCPUs (AMD EPYC).", "r²SCAN single point with band energies, 4 runs (8 atoms, 210 k-points): from 16 s (bands at 168 k-points) to 31 s (bands at 424 k-points) on 16 vCPUs (AMD EPYC), summing to 1.7 min.", "BoltzTraP2, band interpolation and Boltzmann transport, 3 runs (8 atoms, 8 bands): from 5 s (72 irreducible k-points) to 6 s (168 irreducible k-points) on 4 vCPUs (AMD EPYC), summing to 16 s.", "Together these used 32 vCPU-minutes."]}}